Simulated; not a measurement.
{"title": "A matched pair for the selective deposition of Ru: Ru(EtCp)₂, with no inhibitor, on Cu(111) and on SiOCH", "precursor": "Ru(EtCp)₂ [bis(ethylcyclopentadienyl)ruthenium]", "co-reactant": "H₂ [hydrogen]", "series": ["Selective deposition: Ru(EtCp)₂ [bis(ethylcyclopentadienyl)ruthenium], with no inhibitor, on two surfaces. The first is each member in turn, and the second is methylated amorphous SiO₂ (a model of SiOCH), with 2.8 Si–CH₃ and 1.4 OH per nm²", "Selective deposition: each precursor, with no inhibitor, on two surfaces. The first is bare Cu(111), and the second is methylated amorphous SiO₂ (a model of SiOCH), with 2.8 Si–CH₃ and 1.4 OH per nm²"], "method": "Plane-wave PAW DFT, on periodic slabs. Learned potentials quenched any glass and proposed the poses and paths, and r²SCAN+rVV10 refined the lowest, so it gives the structures, bond lengths and charges. The other functionals' energies are single points on those structures, with hybrids only where the slab has a gap. A lower pose or path may exist, and only a few sorts of first reaction were searched.", "known_errors": "Such calculations failed our test of whether they predict a measured selectivity. A kinetic rule, which we fixed beforehand, turned their energies into a call of growth on one surface, on the other, or with no selectivity. It was right for 22 of 50 published cases (44%), where always saying “no selectivity” is right for 25. Of the 25 selective cases it got 6 and had 3 backwards, and it called 9 of the other 25 selective. Where all the functionals agreed it was right for 19 of 38. On 24 further cases it got 11, as does that same guess. This tests the slabs, the energies and that rule together, and says nothing of any one energy's accuracy. The simpler comparisons of rates that are given here weren't tested themselves, and neither they nor the methods' agreement should be read as a forecast of whether or where a film grows. Each surface is one small, ideal patch, which is taken to stay as it is. A rate is that of the most reactive site that was found, however scarce, so a face with few such sites can seem as reactive as one with many. Steps, grain boundaries, dirt, later reactions, the precursor's decomposition in the gas and the growth of nuclei are left out, so a ratio of first steps' rates isn't a film's selectivity. This method's transition states missed our check against measurements: r²SCAN+rVV10 put 18 of 19, mostly of small molecules on silicon and metals, lower against the gas than experiments do, and was off by 0.38 eV on average (76% of their mean size, or 3.7 decades in a rate at 250 °C), and rev-vdW-DF2 by 0.30 eV (59%). A second check judged r²SCAN+rVV10's mean errors by pass marks that we fixed beforehand. Its measurements are mostly of small molecules, and its desorptions mostly of weakly bound ones, near 200 K. The 55 free-energy barriers to desorption from metals were 22% off, mostly too high, which passes, but is no better than guessing one value for all (rev-vdW-DF2 was 30% off, mostly too low, and misses). Without Au and Ag r²SCAN+rVV10's error is 32%, which would miss. The 31 on bare oxides and graphite were 18% off, which passes (rev-vdW-DF2 was 29% off, and misses). The 20 prefactors of desorption were 1.5 decades off, mostly too high, which only just passes, but is no better than guessing one value for all. The 16 free-energy barriers to a first reaction on metals were 26% off, mostly too low, which misses (rev-vdW-DF2 was 26% off, mostly too low, and misses). The 14 free-energy barriers to a layer's decomposition on metals were 51% off, mostly too high, which misses, and is no better than guessing one value for all (rev-vdW-DF2 was 50% off, and misses). The worst was four times too high, in a perfect layer that left its fragments no free site, and 3 more layers gave no value. The 10 chances that a precursor reacts at a collision were 4.2 decades off, too high in 8, which misses, and is no better than guessing one value for all (rev-vdW-DF2 was 4.0 decades off, too high in 8, and misses). About half of those references are our estimates from the dose that saturates a face, whereas the calculation is for its best site. The 12 chances that H₂ or CH₄ reacts at a collision with a metal were 1.6 decades off, too high in 12, which passes (rev-vdW-DF2 was 1.0 decades off, too high in 10, and passes). The 43 full layers' densities were 27% off, which misses. On metals the outcome was right for 42 of 43 molecules that react on heating, and 18 of 27 that leave whole, which misses. Another 5 of its slowest cases hadn't ended. No rate was checked for a precursor of Mo, Ru or Hf, on a native oxide, or for any precursor on a layer. The SiOCH slab may not be in its lowest form. ", "definitions": "Energies are electronic ones, in eV, with no zero-point term. A binding energy, a top and a reaction energy count from the surface and the molecule apart, and are negative where they lie lower. A reaction's top is its highest saddle, or what stands in for one, and its products may lie higher still. Its barrier is that top above the whole molecule's bound state, as it's given. No barrier was searched between that state and the gas or a path's start, so the desorption barrier is taken as the binding's size. A reaction's values are those of the site where its path was followed, and its product may lie lower at another. A table of the fastest reaction's rates takes each method's own fastest at each temperature. A star marks what is bound to the surface, and ·H a molecule or ligand that has taken up a hydrogen.", "rates": {"about": "Rates are by transition-state theory, from each named method's energies on r²SCAN+rVV10's structures, with a value for each temperature. The spread is the range of the methods' logarithms. rev-vdW-DF2 and optB88-vdW are close kin, so their agreement shows little. Gases are ideal, with their translation, rigid rotation, symmetry number and spin. Calculated vibrations are r²SCAN+rVV10's harmonic ones, of the whole molecule and of the surface's light atoms that it engages. A small imaginary one counts as real, and any under 50 cm⁻¹ is raised to that. Estimated vibrations come from a rule of ours, which turns a gas's rigid motions into soft vibrations and is fitted to calculated ones, so their prefactors are only typical ones. On 919 calculated states, most of them outside that fit, it misses the free energy's thermal part by 12% on average (about 13-fold in a rate at 280 °C), and by far more with bulky ligands, so it's shifted to match a like calculated state where there is one. Every site is taken to cover 0.2 nm², to match the calculated one, to ignore its neighbours and to trap each molecule that strikes it while it's empty. Desorption follows from that by detailed balance. “At once” marks a constant over kT/h, about 10¹³ s⁻¹, where this theory fails and no spread is given. A reaction's rate is how fast an unreacted site is converted for good, if that were its only reaction. A product can fall back until its by-product leaves, or until a further step uses it up, which is assumed to take a second. Only the time that a site spends unreacted is counted, so a rate can exceed that step's. An H atom that splits off an arriving molecule on a metal is assumed not to return. The rate includes the wait for a molecule, so it can't exceed the collisions, and methods that all reach that limit may still differ on the barrier. Tunnelling, other conformers and a weakly bound molecule's free gliding are left out, so the spread isn't the whole error. These are single steps on an ideal face, and not rates of growth.", "celsius": [150, 250, 350], "pressures_Pa": {"precursor": 10, "co-reactant": 100}}, "surfaces": {"Cu(111)": {"is": "bare Cu(111)", "work_function_eV": {"r²SCAN+rVV10": 4.93}}, "SiOCH": {"is": "methylated amorphous SiO₂ (a model of SiOCH), with 2.8 Si–CH₃ and 1.4 OH per nm²", "note": "This is one patch of 1.5 nm² of one glass, whose sites differ from each other and from other patches'. It has strained small rings, and hollows about 5 Å deep. Its methyls are all on top, where a real low-k film also has them inside, and often pores.", "slab's_band_edges_from_the_vacuum_eV": {"r²SCAN+rVV10": {"highest_filled": -7.73, "lowest_empty": -1.43}, "HSE06-D3(BJ)": {"highest_filled": -8.57, "lowest_empty": -1.24}}}}, "precursor_on_the_clean_surfaces": {"Cu(111)": {"cell": "0.88 nm², 64 atoms before the gas, 4×4 k-points and 510 eV", "whole_molecule": {"held_by": "no bond or hydrogen bond, going by distances", "shortest_distances_Å": {"its H to the face's Cu": 2.29}, "bader_charge_of_the_bound_molecule_e": -0.06, "binding_energy_eV": {"r²SCAN+rVV10": -1.11, "rev-vdW-DF2": -0.88, "optB88-vdW": -1.16, "spread": "0.28 eV (25%)"}, "vibrations": "calculated", "desorption": {"log10_prefactor_per_second_at_250_C": 16.8, "log10_rate_constant_per_second": {"r²SCAN+rVV10": [4.1, 6.6, 8.2], "rev-vdW-DF2": [6.8, 8.8, 10.0], "optB88-vdW": [3.6, 6.1, 7.8], "spread": [3.2, 2.7, 2.2]}}}, "fastest_reaction_by_r²SCAN+rVV10_at_250_C": {"equation": "Ru(EtCp)₂ → C₁₄H₁₇Ru* + H*, by C–H scission", "doubts": ["Some of these results are doubtful; see the notes after them."], "sort": "scission of one of its C–H bonds", "lengths_at_its_top_Å": {"C–H, parting": 1.61}, "bader_charge_of_the_gas's_atoms_at_its_end_e": -0.65, "barrier_eV": {"r²SCAN+rVV10": 1.07, "rev-vdW-DF2": 1.22, "optB88-vdW": 1.33, "spread": "0.26 eV (24%)"}, "top_eV": {"r²SCAN+rVV10": -0.04, "rev-vdW-DF2": 0.34, "optB88-vdW": 0.17, "spread": "0.38 eV"}, "reaction_energy_eV": {"r²SCAN+rVV10": -1.02, "rev-vdW-DF2": -0.47, "optB88-vdW": -0.62, "spread": "0.55 eV (54%)"}, "vibrations": "calculated and estimated", "log10_prefactor_per_second_at_250_C": 12.4, "notes_on_the_results": {"doubts": ["By r²SCAN+rVV10 at 250 °C its H could return within a second, so its rate holds only if that H is carried off.", "On its path the molecule comes near its periodic image, so the values include that contact."]}}, "log10_rate_of_the_fastest_reaction_per_site_per_second": {"r²SCAN+rVV10": [1.4, 1.3, 1.0], "rev-vdW-DF2": [-2.8, -2.4, -2.1], "optB88-vdW": [-1.5, -0.8, -0.7], "spread": [4.2, 3.7, 3.1]}, "other_reactions": [{"equation": "Ru(EtCp)₂ → Ru(EtCp)* + EtCp*", "doubts": ["Its top is the highest structure on the lowest way through all that DFT's search calculated, and may be no true saddle.", "Some of these results are doubtful; see the notes after them."], "r²SCAN+rVV10": {"top_eV": 0.21, "reaction_energy_eV": -0.8}, "notes_on_the_results": {"doubts": ["At 250 °C its product mostly falls back.", "On its path the molecule comes near its periodic image, so the values include that contact."]}}]}, "SiOCH": {"cell": "1.45 nm², 109 atoms before the gas, 1×1 k-points and 540 eV", "whole_molecule": {"held_by": "no bond or hydrogen bond, going by distances", "shortest_distances_Å": {"its C to the face's H": 2.1}, "bader_charge_of_the_bound_molecule_e": 0.03, "binding_energy_eV": {"r²SCAN+rVV10": -0.84, "rev-vdW-DF2": -0.77, "optB88-vdW": -1.1, "HSE06-D3(BJ)": -0.97, "ωB97M-V": -0.9, "spread": "0.33 eV (39%)"}, "vibrations": "calculated", "desorption": {"log10_prefactor_per_second_at_250_C": 17.3, "log10_rate_constant_per_second": {"r²SCAN+rVV10": [8.6, 10.3, 11.4], "rev-vdW-DF2": [9.3, 10.9, 11.9], "optB88-vdW": [5.5, 7.8, 9.3], "HSE06-D3(BJ)": [7.0, 9.0, 10.3], "ωB97M-V": [7.8, 9.6, 10.8], "spread": [3.8, 3.1, 2.6]}}}, "fastest_reaction_by_r²SCAN+rVV10_at_250_C": {"equation": "O–H* + Ru(EtCp)₂ → O–Ru(EtCp)* + EtCpH", "doubts": ["Some of these results are doubtful; see the notes after them."], "sort": "exchange of its EtCp with the face's O–H", "lengths_at_its_top_Å": {"O–H, parting": 1.24, "H–C, forming": 1.35, "Ru–O, forming": 2.17}, "barrier_eV": {"r²SCAN+rVV10": 2.02, "rev-vdW-DF2": 1.98, "optB88-vdW": 1.91, "HSE06-D3(BJ)": 2.21, "ωB97M-V": 2.35, "spread": "0.44 eV (22%)"}, "top_eV": {"r²SCAN+rVV10": 1.18, "rev-vdW-DF2": 1.2, "optB88-vdW": 0.81, "HSE06-D3(BJ)": 1.24, "ωB97M-V": 1.44, "spread": "0.63 eV (53%)"}, "reaction_energy_with_the_by_product_in_the_gas_eV": {"r²SCAN+rVV10": 1.98, "rev-vdW-DF2": 1.89, "optB88-vdW": 1.57, "HSE06-D3(BJ)": 1.96, "ωB97M-V": 2.02, "spread": "0.45 eV (23%)"}, "desorption_barrier_of_the_by_product_eV": {"r²SCAN+rVV10": 1.73, "rev-vdW-DF2": 1.62, "optB88-vdW": 1.71, "HSE06-D3(BJ)": 1.57, "ωB97M-V": 1.57, "spread": "0.16 eV (9%)"}, "vibrations": "calculated", "log10_prefactor_per_second_at_250_C": 12.2, "notes_on_the_results": {"doubts": ["A stretch of its way has no located saddle, and a higher one may lie there."]}}, "log10_rate_of_the_fastest_reaction_per_site_per_second": {"r²SCAN+rVV10": [-18.6, -14.5, -11.5], "rev-vdW-DF2": [-17.8, -13.6, -10.9], "optB88-vdW": [-13.9, -10.6, -8.3], "HSE06-D3(BJ)": [-18.7, -14.3, -11.4], "ωB97M-V": [-19.5, -15.1, -12.5], "spread": [5.6, 4.5, 4.2]}}}, "co_reactant_on_the_clean_surface": {"Cu(111)": {"cell": "0.88 nm², 64 atoms before the gas, 4×4 k-points and 510 eV", "whole_molecule": {"held_by": "no bond or hydrogen bond, going by distances", "shortest_distances_Å": {"its H to the face's Cu": 2.99}, "bader_charge_of_the_bound_molecule_e": -0.01, "binding_energy_eV": {"r²SCAN+rVV10": -0.04, "rev-vdW-DF2": -0.04, "optB88-vdW": -0.06, "spread": "0.02 eV"}, "vibrations": "calculated", "desorption": {"log10_prefactor_per_second_at_250_C": 11.4, "log10_rate_constant_per_second": {"r²SCAN+rVV10": [11.9, 11.8, 11.7], "rev-vdW-DF2": [11.9, 11.8], "optB88-vdW": [11.8, 11.7, 11.6]}}}, "fastest_reaction_by_r²SCAN+rVV10_at_250_C": {"equation": "H₂ → H* + H*", "doubts": ["Some of these results are doubtful; see the notes after them."], "sort": "scission of its H–H bond", "lengths_at_its_top_Å": {"H–H, parting": 0.91}, "bader_charge_of_the_gas's_atoms_at_its_end_e": -0.6, "barrier_eV": {"r²SCAN+rVV10": 0.37, "rev-vdW-DF2": 0.57, "optB88-vdW": 0.68, "spread": "0.31 eV (84%)"}, "top_eV": {"r²SCAN+rVV10": 0.33, "rev-vdW-DF2": 0.53, "optB88-vdW": 0.62, "spread": "0.29 eV (88%)"}, "reaction_energy_eV": {"r²SCAN+rVV10": -0.73, "rev-vdW-DF2": -0.38, "optB88-vdW": -0.28, "spread": "0.45 eV (62%)"}, "vibrations": "calculated", "log10_prefactor_per_second_at_250_C": 9.6, "notes_on_the_results": {"doubts": ["By r²SCAN+rVV10 at 250 °C its H could return within a second, so its rate holds only if that H is carried off.", "Its reaction energy is that of a lower form of the product, to which no way was calculated."]}}, "log10_rate_of_the_fastest_reaction_per_site_per_second": {"r²SCAN+rVV10": [0.7, 1.4, 1.8], "rev-vdW-DF2": [-1.7, -0.6, 0.2], "optB88-vdW": [-2.8, -1.5, -0.6], "spread": [3.5, 2.9, 2.4]}}}, "co_reactant_on_what_the_precursor_leaves_at_250_C": {"SiOCH": {"the_fragment": "It's the product of O–H* + Ru(EtCp)₂ → O–Ru(EtCp)* + EtCpH. The fragment is taken as given. By r²SCAN+rVV10 at 250 °C and 10 Pa it forms at 10^-14.5 s⁻¹ for each site. That first reaction has doubts of its own. An atom that is called the face's may be the fragment's.", "cell": "1.45 nm², 125 atoms before the gas, 1×1 k-points and 540 eV", "whole_molecule": {"held_by": "2 bonds between its H and the face's Ru", "shortest_distances_Å": {"its H to the face's Ru": 1.72}, "its_most_stretched_bond": "H–H, by 15%", "bader_charge_of_the_bound_molecule_e": -0.03, "binding_energy_eV": {"r²SCAN+rVV10": -0.53, "rev-vdW-DF2": -0.43, "optB88-vdW": -0.41, "HSE06-D3(BJ)": -0.53, "ωB97M-V": -0.49, "spread": "0.12 eV (23%)"}, "vibrations": "calculated", "desorption": {"log10_prefactor_per_second_at_250_C": 15.3, "log10_rate_constant_per_second": {"r²SCAN+rVV10": [10.1, 11.1, 11.8], "rev-vdW-DF2": [11.3, 12.1, 12.6], "optB88-vdW": [11.5, 12.2, 12.7], "HSE06-D3(BJ)": [10.1, 11.1, 11.8], "ωB97M-V": [10.6, 11.5, 12.1], "spread": [1.4, 1.1, 0.9]}}}, "fastest_reaction_by_r²SCAN+rVV10_at_250_C": {"equation": "Ru(EtCp)* + H₂ → RuH* + EtCpH", "doubts": ["Some of these results are doubtful; see the notes after them."], "sort": "transfer of its hydrogen to the fragment's EtCp", "lengths_at_its_top_Å": {"H–H, parting": 2.02, "H–C, forming": 1.5, "Ru–H, forming": 1.54}, "reaction_energy_with_the_by_product_in_the_gas_eV": {"r²SCAN+rVV10": 3.14, "rev-vdW-DF2": 3.48, "optB88-vdW": 3.49, "HSE06-D3(BJ)": 3.05, "ωB97M-V": 3.08, "spread": "0.44 eV (14%)"}, "the_same_with_the_product_settled_to_a_lower_form_which_the_rates_do_not_use_eV": {"r²SCAN+rVV10": 3.03, "rev-vdW-DF2": 3.35, "optB88-vdW": 3.36, "HSE06-D3(BJ)": 2.93, "ωB97M-V": 2.91, "spread": "0.45 eV (15%)"}, "desorption_barrier_of_the_by_product_eV": {"r²SCAN+rVV10": 3.23, "rev-vdW-DF2": 3.51, "optB88-vdW": 3.51, "HSE06-D3(BJ)": 3.06, "ωB97M-V": 2.91, "spread": "0.60 eV (19%)"}, "vibrations": "calculated", "log10_prefactor_per_second_at_250_C": 13.3, "notes_on_the_results": {"doubts": ["By r²SCAN+rVV10 at 250 °C its product mostly falls back, so its rate rests on the assumed further step, and would be higher if that is quicker.", "Another proposed path, which might be lower, came to nothing in DFT.", "The total spin changes on its way, and that crossing wasn't calculated."]}}, "other_reactions": [{"equation": "Ru(EtCp)* + H₂ → RuH(EtCp)* + H*, with that H on an atom that held the fragment", "doubts": ["Some of these results are doubtful; see the notes after them."], "r²SCAN+rVV10": {"reaction_energy_eV": 0.22}, "notes_on_the_results": {"doubts": ["At 250 °C its product mostly falls back.", "Its reaction energy is that of a lower form of the product, to which no way was calculated."]}}]}}, "comparison": {"about": "These are calculated steps on ideal slabs, and no forecast of whether or where a film grows, even where the methods agree. A rule that we built on such steps called 22 of 50 published cases of selective deposition rightly (44%), where always saying “no selectivity” gets 25. What follows comes from the same states as the rates above. The precursor's uptake is how often an empty site gains it for at least a second. Where the bound molecule stays that long, every collision is assumed to count, less any that a calculated saddle before that state turns back. Otherwise it's the collisions times the chance of its likeliest reaction that leaves its central atom there. It has a range where a product can fall back or carry that atom off, or where the whole molecule, if it ignored its neighbours, would fill most sites but leaves within a second, as the further step that uses that state up takes a second or no time. Where r²SCAN+rVV10 has a by-product leave within that second, its calculated exit is the further step, and gives no range.", "log10_of_the_precursor's_uptake_on_Cu(111)_over_that_on_SiOCH": {"r²SCAN+rVV10": ["16.4 to 22.8", 15.8, 12.6], "rev-vdW-DF2": ["12.1 to 15.0", 11.2, 8.9], "optB88-vdW": ["9.4 to 18.1", 9.8, 7.6], "spread": [7.8, 6.0, 5.0]}, "at_250_C": "By r²SCAN+rVV10, on Cu(111) the precursor is taken up by reacting (Ru(EtCp)₂ → C₁₄H₁₇Ru* + H*, by C–H scission), at about 10^1 s⁻¹. On Cu(111) that holds only if the H that it loses doesn't return. On SiOCH the precursor is taken up by reacting (O–H* + Ru(EtCp)₂ → O–Ru(EtCp)* + EtCpH), at under 10^-10 s⁻¹. On SiOCH part of that reaction's way has no calculated top, so the rate may be too high. Its calculated uptake is at least tenfold faster on Cu(111) by all 3 methods."}, "run_times": {"about": "Measured hours of all the calculations that this pair draws on, most of which other records share. A card is a GPU.", "programs": ["dft", "dft", "PET-MAD-S 1.6.0", "dft-python", "simple-dftd3 1.7"], "r²SCAN+rVV10": {"core_hours": 827.44, "card_hours": 0.04}, "rev-vdW-DF2": {"core_hours": 36.18}, "optB88-vdW": {"core_hours": 32.35}, "HSE06-D3(BJ)": {"core_hours": 10.07, "card_hours": 0.12}, "ωB97M-V": {"core_hours": 32.08, "card_hours": 0.28}, "searches, and other runs": {"core_hours": 172.06, "card_hours": 0.1}}}